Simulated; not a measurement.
{"material": "amorphous In₆₁Ga₂₁Zn₁₀Sn₈ oxide", "family": "amorphous oxide semiconductors", "design": {"base": "In", "second": "Ga", "second_percent": 21, "third": "Sn", "third_percent": 8, "fourth": "Zn", "fourth_percent": 10}, "nominal_atomic_percent": {"Ga": 8.43, "In": 24.5, "O": 59.84, "Sn": 3.21, "Zn": 4.02}, "method": "One cell of this glass, which learned potentials quenched from the melt and DFT then relaxed. One cell's values scatter about the glass's. Springs kept the hot anions from pairing. So fast a quench leaves more disorder than a real glass has, and the composition may really crystallise or unmix. VASP then calculated the cells in r²SCAN+rVV10 at one k-point, without spin. A cell counts as relaxed if no force is over 0.15 eV/Å. A learned potential proposes how the ions follow a strain or a field, and directions in which it slides are pinned. That can leave one cell's modulus a fifth too high. The moduli are Voigt's averages, an upper bound. Neighbours are counted within 1.32 times the cation's usual distance to its three nearest anions, and their means are over the cations. The mean bond length averages each kind of bond's median. The formation energy is from the elements' crystals and molecules, whose runs had their own cutoff and k-meshes, with no correction. The electrons' responses are plain r²SCAN's. The spectrum is of independent electrons on a finer mesh, with the empty bands raised by HSE06's shift. Tauc's line is fitted where α is 30,000 to 200,000 per cm, and no gap is given where it ends well below the cells' lowest transitions. The index is at 633 nm, from ε∞ in a finite field, with that spectrum's dispersion.", "check_against_measurements": {"summary": "Against measurements on dense films and bulk glasses of oxides and oxynitrides, this method's mean error, and its root-mean-square error in a change, were: density 1% low and 5% (45 cases); Young's modulus 18% low and 21% (29 cases); index 1% high and 3% (34 cases); dielectric constant κ 3% low and 37% (76 cases); Tauc gap 13% low and 23% (31 cases, and 1 with no value). Over amorphous materials of all sorts, they were 1% high and 2% for 50 bond lengths, and 1% high and 13% for 53 coordination numbers. No formation energy or thermal conductivity was compared.", "properties": {"density": {"bar": "met", "least_change_taken_as_resolved": "12%"}, "Young's modulus": {"bar": "missed, with an error in a change of 21% (23% among films), against a bar of 11% and 64% for predicting no change", "least_change_taken_as_resolved": "26%"}, "refractive index": {"bar": "missed, with an error in a change of 4.1% among films, against a bar of 3.5% and 19% for predicting no change", "least_change_taken_as_resolved": "7%"}, "dielectric constant κ": {"bar": "missed, with an error in a change of 37% (45% among films), against a bar of 15% and 90% for predicting no change", "least_change_taken_as_resolved": "57%"}, "mean bond length": {"bar": "missed, with an error in a change of 2.7% among films, against a bar of 2% and 22% for predicting no change", "least_change_taken_as_resolved": "4%"}, "mean coordination number": {"bar": "missed, with an error in a change of 13% (15% among films), against a bar of 10% and 69% for predicting no change", "least_change_taken_as_resolved": "17%"}}}, "atoms_in_the_cell": {"Ga": 9, "In": 25, "O": 61, "Sn": 3, "Zn": 4}, "density_g_per_cm3": 6.453, "youngs_modulus_gpa": 108.995, "mean_coordination": 5.341, "mean_bond_length_angstrom": 2.091, "formation_energy_ev_per_atom": -1.802, "bulk_modulus_gpa": 95.598, "shear_modulus_gpa": 41.602, "failures": [], "structure_from_the_learned_potential": {"cubic_cell_side_angstrom": 10.973, "positions_angstrom": {"Ga": [[3.923, 5.098, 5.678], [8.612, 7.217, 7.801], [8.293, 9.994, 2.905], [6.175, 7.17, 9.454], [5.132, 6.137, 1.134], [3.118, 6.263, 8.555], [10.593, 9.756, 4.835], [7.779, 4.229, 9.246], [2.085, 7.433, 5.543]], "In": [[1.748, 3.325, 8.054], [0.994, 0.981, 6.154], [4.238, 1.563, 5.954], [1.449, 1.824, 3.31], [9.077, 1.983, 3.734], [2.433, 3.44, 0.551], [6.458, 10.372, 8.802], [4.889, 3.708, 8.825], [9.996, 3.754, 6.589], [6.8, 1.774, 0.628], [0.694, 0.104, 0.564], [4.75, 3.751, 2.784], [0.3, 9.165, 8.208], [8.366, 5.524, 1.965], [1.315, 5.305, 2.967], [5.821, 9.171, 0.625], [7.491, 10.166, 5.936], [7.028, 4.961, 5.616], [7.061, 2.161, 6.911], [10.78, 5.688, 9.996], [6.004, 7.588, 4.318], [9.505, 7.004, 4.848], [2.06, 8.265, 10.894], [3.748, 9.407, 7.838], [9.121, 8.651, 10.639]], "O": [[3.505, 1.011, 3.929], [3.342, 4.778, 7.426], [8.993, 5.684, 6.463], [4.759, 5.93, 9.328], [7.657, 0.816, 2.549], [0.093, 9.035, 0.533], [9.593, 6.779, 0.691], [8.696, 2.955, 8.186], [5.951, 0.087, 10.663], [7.667, 6.282, 3.989], [5.202, 1.884, 1.974], [2.756, 7.601, 7.275], [0.366, 8.01, 5.439], [9.055, 10.93, 4.608], [3.039, 3.137, 9.607], [2.895, 10.823, 6.57], [6.882, 9.393, 4.058], [5.175, 1.757, 7.838], [10.653, 1.414, 2.089], [7.606, 6.059, 8.86], [7.904, 9.361, 1.21], [6.485, 4.124, 7.463], [8.866, 3.483, 2.204], [8.232, 3.173, 5.363], [3.876, 4.785, 1.133], [5.365, 6.33, 5.826], [4.96, 3.773, 4.882], [2.408, 2.531, 6.245], [6.491, 7.139, 0.34], [0.03, 1.999, 7.651], [6.22, 0.991, 5.281], [0.262, 4.739, 8.059], [4.721, 6.876, 2.903], [2.446, 3.604, 2.946], [3.251, 8.513, 4.536], [8.678, 1.592, 10.77], [10.108, 10.374, 9.524], [5.046, 8.75, 9.399], [4.877, 9.888, 2.397], [8.021, 0.418, 7.746], [2.394, 9.853, 1.465], [1.682, 7.214, 2.16], [9.744, 8.791, 3.409], [0.228, 1.858, 10.311], [9.204, 4.373, 10.486], [3.979, 7.793, 0.652], [0.581, 4.37, 0.849], [7.656, 8.568, 9.092], [10.334, 5.921, 3.253], [10.892, 2.534, 4.836], [6.364, 4.891, 1.939], [8.471, 8.285, 6.288], [2.233, 1.48, 1.228], [2.062, 9.547, 9.218], [6.435, 3.388, 10.206], [1.806, 6.446, 9.855], [1.019, 10.862, 4.243], [5.665, 9.764, 6.96], [10.181, 7.492, 8.836], [2.375, 5.758, 4.874], [10.76, 10.318, 6.637]], "Sn": [[3.366, 8.347, 2.513], [9.624, 1.259, 8.976], [10.044, 2.889, 0.696]], "Zn": [[5.868, 0.491, 3.426], [2.891, 10.34, 4.664], [3.741, 0.454, 1.8], [10.728, 7.73, 2.064]]}}, "structure_relaxed_by_dft": {"cubic_cell_side_angstrom": 10.943, "positions_angstrom": {"Ga": [[3.905, 5.067, 5.681], [8.592, 7.217, 7.768], [8.265, 9.983, 2.897], [6.17, 7.166, 9.434], [5.114, 6.109, 1.118], [3.12, 6.248, 8.552], [10.565, 9.726, 4.824], [7.752, 4.225, 9.207], [2.078, 7.399, 5.534]], "In": [[1.73, 3.31, 8.056], [1.005, 0.993, 6.12], [4.235, 1.569, 5.953], [1.461, 1.776, 3.272], [9.049, 1.986, 3.719], [2.425, 3.416, 0.545], [6.399, 10.399, 8.777], [4.871, 3.676, 8.811], [9.978, 3.759, 6.551], [6.788, 1.794, 0.652], [0.683, 0.098, 0.507], [4.713, 3.739, 2.788], [0.324, 9.14, 8.167], [8.323, 5.512, 1.958], [1.301, 5.263, 2.953], [5.819, 9.149, 0.629], [7.467, 10.152, 5.918], [6.997, 4.949, 5.593], [7.057, 2.159, 6.887], [10.739, 5.681, 9.976], [5.955, 7.589, 4.335], [9.468, 6.985, 4.822], [2.055, 8.239, 10.866], [3.734, 9.394, 7.825], [9.099, 8.632, 10.6]], "O": [[3.542, 1.007, 3.932], [3.332, 4.753, 7.434], [8.962, 5.68, 6.444], [4.758, 5.907, 9.337], [7.61, 0.835, 2.543], [0.094, 9.002, 0.53], [9.558, 6.758, 0.684], [8.681, 2.957, 8.147], [5.899, 0.114, 10.66], [7.619, 6.28, 3.973], [5.15, 1.886, 1.945], [2.734, 7.588, 7.275], [0.358, 7.984, 5.446], [9.036, 10.915, 4.587], [3.04, 3.072, 9.586], [2.881, 10.801, 6.561], [6.855, 9.377, 4.044], [5.187, 1.7, 7.849], [10.616, 1.386, 2.06], [7.593, 6.055, 8.829], [7.891, 9.363, 1.191], [6.449, 4.111, 7.444], [8.825, 3.469, 2.189], [8.214, 3.175, 5.334], [3.835, 4.778, 1.131], [5.335, 6.318, 5.836], [4.956, 3.745, 4.887], [2.416, 2.547, 6.237], [6.503, 7.117, 0.356], [0.029, 2.0, 7.611], [6.217, 0.998, 5.276], [0.257, 4.738, 8.041], [4.709, 6.833, 2.905], [2.442, 3.569, 2.946], [3.264, 8.47, 4.536], [8.656, 1.58, 10.728], [10.122, 10.36, 9.507], [5.021, 8.74, 9.387], [4.863, 9.848, 2.393], [8.012, 0.412, 7.73], [2.384, 9.812, 1.462], [1.677, 7.178, 2.179], [9.71, 8.758, 3.395], [0.243, 1.884, 10.254], [9.181, 4.356, 10.449], [3.976, 7.753, 0.647], [0.578, 4.353, 0.861], [7.628, 8.577, 9.06], [10.292, 5.878, 3.253], [10.878, 2.533, 4.796], [6.339, 4.838, 1.924], [8.453, 8.283, 6.252], [2.222, 1.453, 1.201], [2.065, 9.549, 9.213], [6.419, 3.376, 10.183], [1.797, 6.417, 9.847], [1.043, 10.813, 4.225], [5.649, 9.706, 6.931], [10.159, 7.486, 8.813], [2.357, 5.718, 4.864], [10.727, 10.31, 6.623]], "Sn": [[3.361, 8.308, 2.507], [9.6, 1.259, 8.936], [10.015, 2.88, 0.688]], "Zn": [[5.801, 0.51, 3.423], [2.925, 10.301, 4.653], [3.758, 0.424, 1.689], [10.699, 7.703, 2.058]]}}, "run_times": ["melt and quench on the learned potential PET-MAD-S 1.6 (with VASP's single points, to correct its pressure), 6 runs (97 to 102 atoms): 2,429 to 5,103 s each on 16 vCPUs (AMD EPYC, Intel Xeon).", "r²SCAN+rVV10 relaxation in VASP, 6 runs (97 to 102 atoms): 996 to 8,469 s each on 16 vCPUs (AMD EPYC).", "r²SCAN response to a field in VASP, 4 runs (97 to 102 atoms): 1,736 to 5,532 s each on 16 vCPUs (AMD EPYC, Intel Xeon).", "r²SCAN response to a field in VASP (again, by damped steps, as the Born charges had missed their sum rule) (102 atoms): 7,826 s on 16 vCPUs (AMD EPYC).", "r²SCAN+rVV10 force constants in VASP, 4 runs (97 to 102 atoms): 1,506 to 2,817 s each on 16 vCPUs (AMD EPYC, Intel Xeon).", "r²SCAN+rVV10 elastic constants in VASP, 6 runs (97 to 102 atoms): 2,647 to 7,245 s each on 16 vCPUs (AMD EPYC).", "HSE06 levels in VASP, 4 runs (97 to 102 atoms): 297 to 587 s each on 16 vCPUs (AMD EPYC).", "r²SCAN optical spectrum in VASP, 4 runs (97 to 102 atoms): 2,457 to 3,369 s each on 16 vCPUs (AMD EPYC)."]}